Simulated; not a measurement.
{"material": "amorphous Ho₀.₇Si₀.₃O₁.₆₅ on GaN", "family": "amorphous insulators on GaN and silicon carbide", "design": {"channel": "GaN", "host": "Ho", "guest": "Si", "share": 0.3, "nitrogen": 0}, "what": "band alignment of amorphous Ho₀.₇Si₀.₃O₁.₆₅ on GaN(0001)", "method": "The line-up is the mean of 10 stacks in r²SCAN, and the insulator's edges are the median of 6 vibrating cells in dielectric-dependent PBE0. All were quenched with the learned potential PET-MAD. The channel's edges are HSE06's, with spin–orbit coupling. The code is our DFT code, but for the channel's lattice and spin–orbit shift and the permittivity, which are VASP's. The interfaces are abrupt, with no interlayer. A stack has a gap if r²SCAN gives it over 0.3 eV at its one k-point. The others are averaged in, and the barriers are unsound if they are the majority. The optical permittivity is from r²SCAN in VASP.", "check_against_measurements": {"summary": "Barriers for holes were compared with 18 photoemission values from three groups, mostly of simple oxides on GaN. A change of insulator within one group's values was 0.63 eV off, against 1.03 eV for predicting no change, but among the metal oxides alone it was hardly better than predicting no change. Barriers for electrons failed the same check (1.6 eV off, no better than no change), and oxynitrides, the interface's own dipole and the other properties are unchecked.", "properties": {"barrier for holes": {"bar": "missed, with an error in a change of 0.63 eV, where 0.5 was allowed and predicting no change gives 1.03", "least_change_taken_as_resolved": "0.65 eV"}}, "failed": {"barrier for electrons": "an error in a change of 1.63 eV, against a bar of 0.50 and 1.60 for predicting no change"}}, "known_limit": "Against 12 measured cases on GaN and SiC, ten of this method's conduction edges were within about 0.8 eV, as often high as low. MgO's was about 3 eV too low, and that of an oxide of Al and Ti 1.5 eV too high. So a change in the barrier for electrons between insulators was no better than predicting none. Where our DFT code holds a lanthanide's 4f shell in the core, it uses pslibrary's PAW files with an added f projector. That projector was set by agreement with VASP, so a repeat in VASP isn't wholly independent.", "caveats": ["The learned potential treated Ho as Y. DFT has Ho with its 4f shell in the core, so the edges leave out any 4f levels.", "By our own rule, a cell is partly crystallised if its cations' strongest Bragg peak is over half a perfect crystal's. Glassy ones have 0.15 to 0.4 of it, and some lie between.", "The hybrid's gaps of these glasses can miss those of real films by about 2 eV either way. Silica's is 9.9 eV against a measured 8.9 (Afanas'ev and Stesmans, 2000), and MgO's barriers on GaN are 2.3 eV for holes and 0.1 for electrons, against a measured 1.2 and 2.8 (Supardan and colleagues, 2019)."], "percent_of_stacks_with_a_gap": 100.0, "channel_gap_ev": 3.154, "values": {"electron_barrier_ev": 2.133, "hole_barrier_ev": 1.076, "insulator_gap_ev": 6.363, "density_g_cm3": 6.822, "optical_permittivity": 3.325}, "standard_errors_of_sampling": {"electron_barrier_ev": 0.137, "hole_barrier_ev": 0.116, "insulator_gap_ev": 0.085, "density_g_cm3": 0.036, "optical_permittivity": 0.009}, "partly_crystallised_but_counted_with_the_rest": {"stacks": "0 of 10", "cells_of_the_glass": "0 of 6"}, "definitions": "The barrier for holes is the channel's valence edge less the insulator's, and that for electrons is the insulator's conduction edge less the channel's. By our own rule, the glass's valence edge passes over one filled level for every 20 anions, which in oxides usually puts it 0.2 to 0.7 eV under the highest, and with nitrogen can put it further. Its conduction edge passes over up to as many empty levels that are spread over fewer than ten atoms.", "run_times": ["r²SCAN and HSE06 on the channel's crystal in our DFT code (4 atoms): 11 s on 16 vCPUs (Intel Xeon).", "melt, quench and vibrations of the glass with PET-MAD, 6 runs (106 atoms): 1,112 to 1,254 s each on 4 vCPUs (Intel Xeon).", "r²SCAN relaxation of the glass in our DFT code, 6 runs (106 atoms): 149 to 570 s each on 16 vCPUs (Intel Xeon).", "levels of the glass in our DFT code, once with HSE06 and twice with dielectric-dependent PBE0, 6 runs (106 atoms): 219 to 555 s each on 16 vCPUs (AMD EPYC, Intel Xeon).", "melt and quench of the insulator on the channel with PET-MAD, 10 runs (283 atoms): 516 to 6,582 s each on 16 vCPUs (AMD EPYC, Intel Xeon).", "r²SCAN relaxation of the stack in our DFT code, 10 runs (373 atoms): 454 to 994 s each on 16 vCPUs (Intel Xeon)."]}